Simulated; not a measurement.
{"material": "amorphous Hf₆₅Pb₂₅Si₁₀ oxide", "nominal_atomic_percent": {"Hf": 23.64, "O": 63.64, "Pb": 9.09, "Si": 3.64}, "how_its_cells_were_made": "The learned potential PET-MAD-S 1.6 cooled 6 melts of about 100 atoms (starting temperature 4200 to 4500 K) at 92 to 99 K/ps, with its pressure corrected to DFT's, to 45% of their starting temperature, and then to 300 K in a few ps. VASP, in r²SCAN+rVV10 without spin, then relaxed each glass's atoms and volume at 0 K. Springs kept the hot anions from pairing. So fast a quench leaves more disorder than a real glass has, and the composition may really crystallise or unmix.", "cell": "Number 5 of 6. One cell's values scatter about the glass's.", "atoms_in_the_cell": {"Hf": 24, "O": 63, "Pb": 9, "Si": 3}, "structure": {"method": "A learned potential's quench, last relaxed in r²SCAN+rVV10 by our DFT code.", "cubic_cell_side_angstrom": 11.365, "positions_angstrom": {"Hf": [[4.6, 1.69, 1.65], [8.89, 6.12, 7.4], [2.87, 4.93, 2.21], [9.11, 7.08, 10.39], [6.53, 8.78, 8.85], [10.44, 9.42, 8.96], [6.7, 7.22, 2.09], [10.85, 1.59, 10.59], [5.19, 9.85, 0.63], [8.69, 1.84, 2.31], [10.7, 4.87, 1.24], [8.67, 2.83, 7.95], [0.36, 6.95, 3.89], [7.34, 7.78, 5.27], [6.62, 2.04, 4.97], [6.92, 10.4, 3.37], [1.21, 2.02, 2.07], [10.24, 9.48, 5.71], [4.45, 6.85, 10.65], [2.17, 11.15, 10.91], [7.4, 10.83, 6.72], [5.95, 5.5, 8.15], [5.92, 1.06, 9.89], [8.83, 4.69, 4.29]], "O": [[8.82, 2.35, 4.47], [2.57, 7.01, 10.01], [6.67, 4.07, 4.39], [10.18, 7.05, 8.56], [1.31, 5.26, 0.82], [5.04, 8.92, 10.21], [6.54, 8.91, 6.83], [5.64, 5.28, 10.12], [7.54, 2.08, 9.4], [0.18, 9.26, 7.25], [9.28, 7.53, 5.97], [0.73, 0.43, 0.77], [10.81, 1.64, 3.18], [4.4, 5.58, 3.77], [5.09, 11.02, 2.41], [2.99, 9.78, 0.99], [6.1, 8.44, 3.82], [1.47, 1.4, 9.83], [4.62, 1.84, 8.55], [7.95, 6.48, 3.73], [9.17, 1.54, 0.45], [8.38, 9.06, 9.76], [2.54, 2.55, 7.04], [1.49, 9.78, 9.66], [9.88, 5.29, 10.93], [11.17, 2.42, 5.81], [6.29, 5.18, 2.01], [4.52, 3.38, 2.82], [6.27, 0.05, 5.04], [5.0, 7.21, 8.49], [4.95, 2.34, 5.92], [2.85, 2.79, 0.99], [4.51, 4.3, 7.53], [10.4, 11.18, 9.81], [10.25, 0.08, 5.3], [0.09, 3.0, 0.63], [9.11, 10.11, 7.45], [4.98, 7.74, 1.11], [10.69, 5.3, 4.42], [11.32, 8.84, 4.19], [9.18, 3.95, 2.39], [1.49, 3.75, 3.18], [2.8, 0.95, 2.73], [4.15, 0.33, 11.17], [3.8, 5.38, 0.53], [7.78, 6.95, 0.5], [5.68, 2.39, 0.14], [6.4, 10.86, 8.46], [1.53, 6.68, 5.58], [7.0, 9.27, 1.64], [7.59, 6.94, 8.85], [9.1, 4.34, 6.36], [7.82, 4.54, 8.5], [6.65, 11.01, 11.17], [10.6, 8.36, 10.78], [8.57, 11.28, 2.76], [10.81, 6.67, 2.07], [10.41, 2.51, 8.83], [7.71, 1.55, 6.67], [2.19, 6.75, 2.99], [6.96, 6.19, 6.44], [6.66, 1.79, 2.84], [8.2, 9.67, 4.94]], "Pb": [[1.29, 4.16, 5.55], [8.83, 10.35, 0.4], [2.35, 8.31, 8.17], [2.97, 10.22, 3.15], [7.19, 4.12, 11.28], [1.22, 7.76, 0.53], [3.51, 7.31, 4.92], [2.4, 4.03, 10.49], [0.95, 1.07, 7.57]], "Si": [[4.14, 2.72, 7.29], [5.56, 4.53, 3.3], [10.31, 1.58, 4.75]]}}, "density": {"method": "The volume that VASP's r²SCAN+rVV10 gave after the learned potential's quench.", "known_error": "It was 4% from the measured density (root mean square) in 45 oxide glasses and dense films.", "g_per_cm3": 8.19}, "thermal_conductivity": {"method": "Calculated by the harmonic theory of Allen and Feldman, in r²SCAN+rVV10 without spin, by our plane-wave PAW DFT code. That relaxed the cell's atoms again at its volume, to 0.003 eV/Å, and found its force constants by perturbation theory, at 500 eV and Γ. They were interpolated to 4×4×4 wavevectors, with the long-ranged forces of the Born charges. A mode's diffusivity sums its couplings to the others by the heat flux, and we gave that sum's delta function a Gaussian's standard deviation of 1 meV, which is four spacings of the lower half of the modes. The modes have Bose–Einstein statistics, and the structure is frozen at every temperature. Anharmonicity, the long free paths of sound waves, any electrons' heat and a film's interfaces are left out.", "known_error": "It usually reads low, and it failed its check on films. For about 55 bulk oxide glasses at room temperature, it gave a median 0.8 of the measured value, and 0.65 to 1.1 for eight in ten. About a quarter of those were measured as diffusivities, which we multiplied by our own heat capacities. For 19 oxide and nitride films the median was 0.8 too, but that range was 0.5 to 1.6, and it predicted the changes between one laboratory's films no better than assuming none. In–Zn and In–Ga–Zn oxides read 0.45 to 0.75, and no oxide of Hf or Zr could be checked. Other temperatures are nearly unchecked, and the cold values can be much lower still, as Si₃N₄'s was at 100 K.", "at_300_k_w_per_m_k": 0.559, "along_x_y_and_z_at_300_k_w_per_m_k": [0.484, 0.6, 0.592], "by_temperature_w_per_m_k": {"100 K": 0.288, "150 K": 0.387, "200 K": 0.464, "250 K": 0.519, "300 K": 0.559, "400 K": 0.609, "500 K": 0.636, "600 K": 0.653}}, "dielectric_response": {"method": "Perturbation theory in r²SCAN+rVV10 by our DFT code, on a shifted 2×2×2 mesh, with the ions' part from the harmonic modes at Γ. One soft mode can dominate that part in a cell.", "known_error": "These weren't themselves checked against measurements. In 356 oxide cells both constants were a median 2% above those of a method in VASP, whose static constant erred by about 25% against measured oxides. That one was 1.6 to 1.8 times too high for five of nine films with much La or Zr, and only 0.4 to 0.6 of the four highest measured constants, those of Nb₂O₅, SrTa₂O₆, LaLuO₃ and a bismuth borate.", "electronic_dielectric_constant": 4.1, "static_dielectric_constant": 16.7, "mean_born_charges_e": {"Hf": 4.82, "O": -2.44, "Pb": 2.99, "Si": 3.73}}, "run_times": ["r²SCAN+rVV10 relaxation, perturbation theory with a field and Allen–Feldman sums in our DFT code (99 atoms): 1,018 s on 16 vCPUs (AMD EPYC)."]}